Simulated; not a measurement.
{"formula": "YbRe3O12", "space_group": "P6_3/m", "property": "orbital make-up of the electronic states", "method": {"name": "r²SCAN, with Löwdin's projections of the states", "program": "our DFT code", "known_error": "In our tests on 61 crystals, our DFT code and VASP agreed within 0.05 eV on a centre and 1 point on a share nine times in ten, but another choice of orbitals often changes a share by 10 to 60% of itself, and typically moves a centre by 0.1 eV, or by 0.3 for an early metal's d and 0.7 for a metal's p."}, "notes": ["Our DFT code projects the states on free atoms' orbitals, made orthogonal by Löwdin's method, and our own script averages over energy, so counts and shares are approximate.", "A shell's centre is the mean energy of the middle 80% of its filled states, over all its element's atoms, and its marks are the means around their 10% and 90% points. Its count includes its share of the bonds, so a formally empty shell has one too.", "What a shell has below the lowest energy that is counted, as in the 2s bands of N, O and F, is left out, so its count can be short.", "Energies are from the valence-band top, and states are counted down to −12 eV. A shell may have gaps between its marks, so its centre is a mean and needn't be a level. Weight in a distant band can pull a mark far out, and the centre too.", "The shares of the highest filled and the lowest empty state are means over any states that are degenerate with them. Those within 0.3 eV can differ, since a flatter band nearby can outweigh that state.", "The rest of the states lies in shells that aren't named, such as most elements' outer s, or in no orbital, as between the atoms. Most metals' empty p shells aren't projected on, so their neighbours' counts and shares take in part of that weight.", "The d shell of Yb is wide enough to take in part of the neighbours' states, so its weight in the filled states can be too high.", "These states are calculated without spin–orbit coupling, which would split Re 5d and Yb 4f.", "The remaining notes are on the crystal's structure and ground state.", "r²SCAN binds trivalent Yb too weakly, by about 0.6 eV for each Yb atom beyond its usual error, and divalent YbCl₂ by 0.4, in our tests against measurement. It also puts Yb's filled 4f levels too high, which narrows the gap of a compound of divalent Yb or closes it.", "Beside the open 4f shell of trivalent Ce, Eu or Yb, the gap in r²SCAN usually opens at the 4f levels, and was 4 to 8 times too narrow in our tests on five oxides.", "With spin–orbit coupling a gap in r²SCAN is usually too narrow, so it needn't be nearer the real one than the gap without.", "r²SCAN can choose the wrong magnetic order, or give one to a crystal that really has none."], "caution": "The crystal's structure or ground state is in some doubt; see the notes after the results.", "values": {"filled_shells": {"Yb 5d": {"electrons_per_atom": 1.1, "centre_eV": -3.48, "lower_mark_eV": -4.8, "upper_mark_eV": -1.2}, "Yb 4f": {"electrons_per_atom": 13.0, "centre_eV": -1.27, "lower_mark_eV": -2.3, "upper_mark_eV": -0.2}, "Re 5d": {"electrons_per_atom": 3.8, "centre_eV": -4.15, "lower_mark_eV": -4.8, "upper_mark_eV": -3.2}, "O 2p": {"electrons_per_atom": 4.7, "centre_eV": -1.98, "lower_mark_eV": -4.5, "upper_mark_eV": -0.3}}, "shares_within_0.3_eV_of_the_valence_band_top_percent": {"O 2p": 75, "Yb 4f": 24, "the rest": 1}, "shares_within_0.3_eV_of_the_conduction_band_bottom_percent": {"Yb 4f": 95, "O 2p": 4, "the rest": 1}, "shares_of_the_highest_filled_state_percent": {"O 2p": 89, "Yb 4f": 10, "the rest": 1}, "shares_of_the_lowest_empty_state_percent": {"Yb 4f": 97, "O 2p": 2, "Re 5d": 1, "the rest": 1}, "other_spins_edge_below_the_valence_band_top_eV": 0.03, "other_spins_edge_above_the_conduction_band_bottom_eV": 3.3, "top_and_bottom_have_opposite_spins": false}, "structure": {"cell": {"a": 9.995, "c": 6.041}, "sites": [["Yb", "2c", "1/3", "2/3", 0.25], ["Re", "6h", 0.3969, 0.0922, 0.25], ["O", "6h", 0.1073, 0.4008, 0.25], ["O", "6h", 0.2754, 0.165, 0.25], ["O", "12i", 0.1576, 0.6427, 0.5169]], "relaxed_in": "r²SCAN", "starting_structure": "a calculated one from the Materials Project"}, "ground_state": {"method": "r²SCAN", "program": "our DFT code", "energy_above_hull_meV_per_atom": 0, "magnetic_order": "ferromagnetic", "kind_of_order_is_decided_in_this_method": false}, "notes_on_the_results": {"notes": ["The remaining notes are on the crystal's structure and ground state.", "The magnetic order is undecided, since the lowest states are too close to rank with confidence.", "A distortion to a lower symmetry shifts atoms by up to 0.02 Å, which is averaged out in the structure that is given.", "The ground state's band edges weren't searched for again with spin–orbit coupling, so its gap with that may be too wide."]}, "run_times": {"this_property": ["Our DFT code, r²SCAN single point with density of states (64 atoms, 45 k-points, 216-point k-mesh for the density of states, spin-polarised): 20 min on 16 vCPUs (AMD EPYC)."]}}